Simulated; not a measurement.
{"material": "amorphous Zn₇₂Al₂₈ oxide", "family": "amorphous oxide semiconductors", "design": {"base": "Zn", "second": "Al", "second_percent": 28, "third": null, "third_percent": 0, "fourth": null, "fourth_percent": 0}, "nominal_atomic_percent": {"Al": 13.08, "O": 53.27, "Zn": 33.64}, "method": "One cell of this glass, which learned potentials quenched from the melt and DFT then relaxed. One cell's values scatter about the glass's. Springs kept the hot anions from pairing. So fast a quench leaves more disorder than a real glass has, and the composition may really crystallise or unmix. VASP then calculated the cells in r²SCAN+rVV10 at one k-point, without spin. A cell counts as relaxed if no force is over 0.15 eV/Å. A learned potential proposes how the ions follow a strain or a field, and directions in which it slides are pinned. That can leave one cell's modulus a fifth too high. The moduli are Voigt's averages, an upper bound. Neighbours are counted within 1.32 times the cation's usual distance to its three nearest anions, and their means are over the cations. The mean bond length averages each kind of bond's median. The formation energy is from the elements' crystals and molecules, whose runs had their own cutoff and k-meshes, with no correction. The electrons' responses are plain r²SCAN's. ε∞ is from our DFT code, by perturbation theory on a 3×3×3 mesh, with the cells as VASP had relaxed them. The ions' part of κ is VASP's, with Born charges from a finite field at one k-point. The spectrum is VASP's, of independent electrons on a 3×3×3 mesh, with the empty bands raised by HSE06's shift. Tauc's line is fitted where α is 30,000 to 200,000 per cm, and no gap is given where it ends well below the cells' lowest transitions. The index is at 633 nm, from our DFT code's ε∞, with that spectrum's dispersion.", "check_against_measurements": {"summary": "Against measurements on dense films and bulk glasses of oxides and oxynitrides, this method's mean error, and its root-mean-square error in a change, were: density 1% low and 5% (45 cases); Young's modulus 18% low and 21% (29 cases); index 1% high and 3% (34 cases); dielectric constant κ 3% low and 37% (76 cases); Tauc gap 13% low and 23% (31 cases, and 1 with no value). Over amorphous materials of all sorts, they were 1% high and 2% for 50 bond lengths, and 1% high and 13% for 53 coordination numbers. No formation energy or thermal conductivity was compared. Those cases had ε∞ from VASP's finite field at one k-point, so the index and κ with our DFT code's ε∞ haven't been compared with measurements.", "properties": {"density": {"bar": "met", "least_change_taken_as_resolved": "12%"}, "Young's modulus": {"bar": "missed, with an error in a change of 21% (23% among films), against a bar of 11% and 64% for predicting no change", "least_change_taken_as_resolved": "26%"}, "refractive index": {"bar": "missed, with an error in a change of 4.1% among films, against a bar of 3.5% and 19% for predicting no change", "least_change_taken_as_resolved": "7%"}, "dielectric constant κ": {"bar": "missed, with an error in a change of 37% (45% among films), against a bar of 15% and 90% for predicting no change", "least_change_taken_as_resolved": "57%"}, "mean bond length": {"bar": "missed, with an error in a change of 2.7% among films, against a bar of 2% and 22% for predicting no change", "least_change_taken_as_resolved": "4%"}, "mean coordination number": {"bar": "missed, with an error in a change of 13% (15% among films), against a bar of 10% and 69% for predicting no change", "least_change_taken_as_resolved": "17%"}}}, "atoms_in_the_cell": {"Al": 12, "O": 51, "Zn": 33}, "density_g_per_cm3": 4.499, "youngs_modulus_gpa": 80.498, "mean_coordination": 4.044, "mean_bond_length_angstrom": 1.922, "formation_energy_ev_per_atom": -2.028, "static_dielectric_constant": 11.083, "refractive_index": 1.883, "bulk_modulus_gpa": 90.492, "shear_modulus_gpa": 29.776, "electronic_dielectric_constant": 3.421, "hse06_gap_between_levels_at_gamma_ev": 3.126, "failures": [], "structure_from_the_learned_potential": {"cubic_cell_side_angstrom": 10.725, "positions_angstrom": {"Al": [[5.649, 1.444, 3.532], [0.272, 7.519, 6.487], [3.103, 6.452, 6.3], [8.076, 10.469, 7.949], [0.268, 9.695, 8.908], [2.703, 4.72, 8.922], [1.081, 4.243, 3.425], [9.567, 1.155, 10.271], [6.284, 3.768, 1.892], [2.842, 0.462, 2.49], [1.149, 1.948, 8.443], [8.043, 7.672, 5.989]], "O": [[8.096, 9.311, 6.589], [9.681, 5.322, 0.447], [4.717, 4.311, 2.511], [10.582, 5.429, 3.856], [3.763, 9.253, 9.149], [0.152, 8.499, 10.107], [5.679, 9.633, 0.953], [5.48, 2.687, 4.824], [5.972, 3.547, 8.123], [6.71, 6.534, 6.459], [2.215, 3.365, 4.472], [2.545, 3.024, 8.372], [4.315, 0.289, 3.428], [8.521, 3.863, 5.696], [8.895, 4.002, 8.478], [8.199, 7.147, 4.279], [2.624, 9.937, 1.235], [1.576, 0.281, 9.01], [0.387, 1.96, 6.861], [3.752, 5.664, 7.796], [10.371, 0.304, 0.864], [10.721, 2.407, 9.713], [3.748, 8.125, 6.553], [2.551, 1.825, 1.38], [0.625, 7.592, 1.745], [5.792, 9.083, 4.702], [1.323, 5.438, 9.66], [0.12, 8.402, 4.932], [7.266, 0.897, 4.019], [8.092, 7.834, 0.916], [5.933, 6.905, 9.324], [1.428, 6.28, 6.362], [3.964, 5.888, 4.86], [1.395, 0.496, 3.504], [6.546, 4.471, 0.329], [4.679, 1.131, 9.937], [6.892, 9.909, 9.105], [5.938, 2.035, 1.912], [2.126, 5.03, 2.212], [10.617, 3.112, 2.746], [0.738, 8.908, 7.448], [2.489, 0.031, 5.956], [7.933, 1.739, 10.49], [5.339, 0.36, 6.712], [9.555, 10.707, 8.882], [3.812, 4.31, 10.281], [7.709, 4.103, 2.941], [3.647, 6.906, 0.737], [7.848, 1.286, 7.087], [9.389, 6.889, 6.815], [5.56, 7.175, 2.886]], "Zn": [[6.303, 0.771, 0.393], [1.72, 1.831, 5.456], [9.359, 4.267, 1.89], [3.953, 8.758, 0.371], [3.914, 6.141, 2.594], [5.121, 5.764, 10.706], [7.784, 2.691, 4.4], [6.857, 8.459, 10.373], [6.073, 2.192, 6.699], [1.125, 9.92, 4.872], [7.448, 7.252, 2.518], [8.759, 5.279, 4.395], [3.234, 3.614, 1.329], [7.433, 3.451, 9.661], [1.695, 6.284, 0.668], [5.546, 9.203, 2.792], [4.074, 3.964, 4.435], [2.868, 0.612, 10.478], [4.234, 10.022, 5.458], [2.575, 9.597, 7.574], [10.418, 4.384, 9.69], [5.811, 5.457, 7.841], [4.591, 7.741, 8.281], [5.152, 10.554, 8.545], [8.502, 5.25, 7.152], [9.302, 2.569, 7.057], [5.539, 7.105, 4.897], [0.695, 9.388, 1.038], [4.482, 2.83, 9.163], [9.801, 7.221, 0.343], [0.13, 7.245, 3.48], [0.416, 1.497, 2.069], [6.991, 10.478, 5.511]]}}, "structure_relaxed_by_dft": {"cubic_cell_side_angstrom": 10.677, "positions_angstrom": {"Al": [[5.634, 1.441, 3.52], [0.27, 7.48, 6.445], [3.095, 6.441, 6.233], [8.047, 10.431, 7.93], [0.282, 9.645, 8.859], [2.685, 4.712, 8.853], [1.033, 4.219, 3.435], [9.525, 1.145, 10.238], [6.246, 3.766, 1.884], [2.818, 0.462, 2.52], [1.153, 1.927, 8.393], [8.021, 7.641, 5.978]], "O": [[8.067, 9.264, 6.592], [9.632, 5.285, 0.43], [4.674, 4.301, 2.484], [10.441, 5.389, 3.784], [3.748, 9.214, 9.126], [0.221, 8.431, 10.039], [5.669, 9.588, 0.952], [5.448, 2.669, 4.802], [5.954, 3.525, 8.091], [6.712, 6.456, 6.427], [2.193, 3.378, 4.47], [2.534, 3.015, 8.307], [4.308, 0.272, 3.429], [8.47, 3.803, 5.657], [8.866, 3.985, 8.434], [8.144, 7.134, 4.263], [2.615, 9.887, 1.272], [1.579, 0.271, 8.974], [0.382, 1.901, 6.82], [3.734, 5.652, 7.73], [10.306, 0.284, 0.876], [0.011, 2.384, 9.675], [3.713, 8.11, 6.513], [2.51, 1.82, 1.406], [0.618, 7.558, 1.75], [5.793, 9.01, 4.69], [1.306, 5.456, 9.566], [0.06, 8.378, 4.912], [7.248, 0.862, 3.982], [8.118, 7.87, 0.897], [5.908, 6.884, 9.276], [1.418, 6.238, 6.256], [3.959, 5.884, 4.796], [1.379, 0.503, 3.541], [6.523, 4.486, 0.333], [4.647, 1.13, 9.915], [6.864, 9.898, 9.089], [5.914, 2.034, 1.903], [2.053, 4.99, 2.195], [10.501, 3.051, 2.826], [0.749, 8.88, 7.385], [2.495, 0.045, 5.942], [7.903, 1.742, 10.448], [5.311, 0.361, 6.681], [9.523, 10.649, 8.86], [3.778, 4.311, 10.219], [7.665, 4.084, 2.936], [3.607, 6.876, 0.756], [7.818, 1.274, 7.047], [9.355, 6.846, 6.811], [5.566, 7.124, 2.823]], "Zn": [[6.292, 0.762, 0.396], [1.726, 1.818, 5.414], [9.34, 4.28, 1.914], [3.942, 8.718, 0.39], [3.854, 6.123, 2.611], [5.091, 5.767, 0.011], [7.904, 2.606, 4.296], [6.837, 8.421, 10.314], [6.064, 2.205, 6.641], [1.077, 9.891, 4.936], [7.452, 7.24, 2.471], [8.625, 5.251, 4.383], [3.188, 3.61, 1.304], [7.409, 3.463, 9.63], [1.665, 6.264, 0.65], [5.542, 9.158, 2.786], [4.058, 3.941, 4.397], [2.851, 0.597, 10.46], [4.226, 9.963, 5.425], [2.587, 9.589, 7.554], [10.393, 4.359, 9.633], [5.776, 5.425, 7.82], [4.557, 7.708, 8.238], [5.124, 10.523, 8.512], [8.441, 5.209, 7.102], [9.276, 2.553, 7.029], [5.589, 7.02, 4.822], [0.69, 9.339, 1.047], [4.46, 2.818, 9.125], [9.783, 7.176, 0.297], [0.054, 7.214, 3.464], [0.4, 1.481, 2.08], [6.964, 10.432, 5.504]]}}, "run_times": ["melt and quench on the learned potential PET-MAD-S 1.6, 6 runs (96 to 105 atoms): 1,821 to 3,341 s each on 16 vCPUs (AMD EPYC, Intel Xeon).", "r²SCAN response to a field in our DFT code, 4 runs (96 to 105 atoms): 25 to 30 s each on one H100."]}